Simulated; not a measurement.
{"material": "Two layers of MoSe₂, parallel, in a vertical field", "series": ["Two layers of MoSe₂, parallel: the vertical field changes"], "method": "Plane-wave PAW DFT in VASP, for free-standing layers, in r²SCAN+rVV10, rev-vdW-DF2 and LDA at 380 eV and 12×12 k-points. Each method's structures were relaxed with no field or carriers, and their atoms are held, so only the electrons respond. A uniform field is applied across the layers, with a dipole correction. The stated field is the one in the vacuum, which is D/ε₀, and is positive upward. HSE06 gives single points on the r²SCAN+rVV10 structures, at 350 eV and 9×9 k-points. Levels are generalised Kohn–Sham ones, on the mesh and the lines of symmetry, or for HSE06 on its mesh and at the main method's edges and valleys. There is no spin or spin–orbit coupling. Each layer's type of structure is assumed, and it may never have been made in that form. The FFT grids are set by hand, so that compared runs share them, and VASP warns wherever one is under its accurate size.", "definitions": "A stacking's letters are its planes' sites from the bottom, with capitals for the anions and a space between layers. Two layers are parallel if the sites run the same way from the first plane of each to its second. In the eclipsed stacking the facing anions lie over each other, and the hollow ones are a third and two thirds of the cell's long diagonal from it. The bridge lies midway between the hollows. The second hollow is the first's mirror image, and so has these gaps and energies, and the opposite steps, at the opposite fields. The potential's step is the electrostatic potential in the vacuum above less that below, and so is positive where the dipole points up. Here the applied field's own drop is taken out, so the step has the layers' own dipole and the induced one. The screened thickness is the step's slope against the field, which for a uniform slab is its thickness times 1 − 1/ε. A gap is null where it wasn't calculated, or where the vacuum's own levels come near the conduction edge. Each list runs over the stated points.", "known_errors": ["The response to a field wasn't checked against measurements. With no field, r²SCAN+rVV10's steps are 10% off measured ones in bilayers and 20% in thicker stacks, for BN and dichalcogenides. It puts MoS₂'s above those of WS₂, MoSe₂ and WSe₂, where the one study of all four puts it lowest.", "With the atoms held, the lattice's own response is missing.", "Band edges and gaps weren't checked against measurements. These methods' gaps, HSE06's included, are usually under a free layer's quasiparticle gap."], "fields_V_per_nm": [-2, -1, -0.4, 0, 0.4, 1, 2], "first hollow (AbA BcB)": {"potential's_step_mV": {"r²SCAN+rVV10": [-2273.9, -1161.0, -493.5, -48.4, 396.7, 1064.1, 2176.8], "LDA": [-2321.3, -1195.6, -520.2, -69.8, 380.6, 1055.8, 2181.6], "HSE06": [-2255.7, null, null, -46.4, null, null, 2162.8]}, "screened_thickness_A": {"r²SCAN+rVV10": 11.13, "LDA": 11.26, "HSE06": 11.05}, "gap_eV": {"r²SCAN+rVV10": [1.291, 1.346, 1.373, 1.352, 1.331, 1.297, 1.236], "LDA": [1.115, 1.116, 1.114, 1.111, 1.106, 1.098, 1.079], "HSE06": [1.682, null, null, 1.753, null, null, 1.631]}}, "energies_meV_per_cell": {"the bridge over the first hollow (AbA BcB)": {"r²SCAN+rVV10": [15.62, 15.38, 15.23, 15.13, 15.03, 14.88, 14.61], "LDA": [21.09, 20.77, 20.56, 20.42, 20.28, 20.06, 19.68]}}, "r²SCAN+rVV10_structure_of_the_first_hollow": {"cell_A": [[2.8598, -1.6511, 0.0], [2.8598, 1.6511, 0.0], [0.0, 0.0, 24.0]], "fractional_positions": {"Se": "0.0000 0.0000 0.2937; 0.0000 0.0000 0.4322; 0.3333 0.3333 0.5679; 0.3333 0.3333 0.7063", "Mo": "0.3333 0.3333 0.3629; 0.6667 0.6667 0.6371"}}, "run_times": ["r²SCAN+rVV10 relaxation in VASP, 2 runs (3 atoms): 43 to 107 s each on 8 vCPUs (AMD EPYC).", "r²SCAN+rVV10 relaxation in VASP (6 atoms): 123 s on 16 vCPUs (AMD EPYC).", "r²SCAN+rVV10 relaxation in VASP (6 atoms): 122 s on 32 vCPUs (AMD EPYC).", "r²SCAN+rVV10 single point and bands in a field in VASP, 6 runs (6 atoms): 91 to 137 s each on 16 vCPUs (AMD EPYC, Intel Xeon).", "r²SCAN+rVV10 single point and bands in VASP, 2 runs (6 atoms): 71 to 377 s each on 32 vCPUs (AMD EPYC, Intel Xeon).", "r²SCAN+rVV10 single point and bands in a field in VASP, 6 runs (6 atoms): 69 to 99 s each on 32 vCPUs (AMD EPYC, Intel Xeon).", "rev-vdW-DF2 relaxation in VASP, 2 runs (3 to 6 atoms): 89 to 182 s each on 8 vCPUs (AMD EPYC).", "rev-vdW-DF2 relaxation in VASP (6 atoms): 121 s on 16 vCPUs (Intel Xeon).", "rev-vdW-DF2 single point and bands in a field in VASP, 6 runs (6 atoms): 68 to 187 s each on 8 vCPUs (AMD EPYC, Intel Xeon).", "rev-vdW-DF2 single point and bands in VASP (6 atoms): 74 s on 8 vCPUs (AMD EPYC).", "rev-vdW-DF2 single point and bands in a field in VASP, 6 runs (6 atoms): 69 to 105 s each on 16 vCPUs (AMD EPYC, Intel Xeon).", "rev-vdW-DF2 single point and bands in VASP (6 atoms): 67 s on 16 vCPUs (AMD EPYC).", "LDA relaxation in VASP, 2 runs (3 to 6 atoms): 33 to 78 s each on 8 vCPUs (AMD EPYC).", "LDA relaxation in VASP (6 atoms): 139 s on 16 vCPUs (AMD EPYC).", "LDA single point and bands in a field in VASP, 6 runs (6 atoms): 76 to 117 s each on 8 vCPUs (AMD EPYC).", "LDA single point and bands in VASP (6 atoms): 71 s on 8 vCPUs (AMD EPYC).", "LDA single point and bands in a field in VASP, 6 runs (6 atoms): 48 to 81 s each on 16 vCPUs (AMD EPYC).", "LDA single point and bands in VASP (6 atoms): 117 s on 16 vCPUs (AMD EPYC).", "HSE06-D3(BJ) single point in VASP, 3 runs (6 atoms): 897 to 1,037 s each on 32 vCPUs (AMD EPYC, Intel Xeon)."]}